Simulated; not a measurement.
{"series": "recombinative desorption, as the cover of the other sites changes (reaction: H* + H* → H₂(g); crystal: Ge; face: (001)-2×1; at neighbouring atoms of two dimers in one row (Ge–H and Sn–H))", "what_changes": "the cover of the other sites", "about": "These values are gathered from the members' own records, and the series may have further members that aren't given here. A pair of members is compared in the methods that have both. The methods disagree on it if two put it in opposite orders, each by more than any stated margin, and it's otherwise too close to tell if one is within that margin. Signs are counted likewise. A percentage is null where the mean size is within the margin. Agreement between methods doesn't show that they're right.", "quantities": [{"quantity": "the barrier from the lowest earlier minimum on the surface to the saddle, in eV", "methods_and_checks": [{"for": ["H"], "about": "Plane-wave PAW DFT on slabs in the DFT code, with no zero-point terms. A learned potential proposed the structures, r²SCAN+rVV10 converged them, and any other method is a single point on those. This sort of step missed our check against measurements. Against 6 measured barriers to the desorption of H₂ from Si, Ge and diamond, and of HCl and HBr from Ge, with zero-point terms added and the lowest of our mechanisms for each, r²SCAN+rVV10 was off by 0.33 eV on average (15% of their mean size), and too high in 4. On the same structures the error was 0.34 eV (15%) in HSE06-D3(BJ), 0.43 eV (19%) in rev-vdW-DF2, 0.49 eV (21%) in RPBE. Of 8 differences over 0.3 eV between those cases, r²SCAN+rVV10 had the right sign in 8, and was off by 0.63 eV (39%) on average. Most of the references rest on desorption peaks with an assumed prefactor, and are uncertain by about 15%. The largest misses, on diamond, are each for one mechanism. RPBE has no dispersion term, so can put a state that dispersion binds, as it does a large adsorbed molecule, far too high. The methods' agreement is therefore also counted without it. A value “on a cluster” is a hybrid's on the slab, corrected to the named method on a cluster that is cut from it, and so isn't independent of that hybrid's."}, {"for": ["none"], "about": "Plane-wave PAW DFT on slabs in the DFT code, with no zero-point terms. A learned potential proposed the structures, r²SCAN+rVV10 converged them, and any other method is a single point on those. This sort of step missed our check against measurements. Against 6 measured barriers to the desorption of H₂ from Si, Ge and diamond, and of HCl and HBr from Ge, with zero-point terms added and the lowest of our mechanisms for each, r²SCAN+rVV10 was off by 0.33 eV on average (15% of their mean size), and too high in 4. On the same structures the error was 0.34 eV (15%) in HSE06-D3(BJ), 0.43 eV (19%) in rev-vdW-DF2, 0.49 eV (21%) in RPBE. Of 8 differences over 0.3 eV between those cases, r²SCAN+rVV10 had the right sign in 8, and was off by 0.63 eV (39%) on average. Most of the references rest on desorption peaks with an assumed prefactor, and are uncertain by about 15%. The largest misses, on diamond, are each for one mechanism. RPBE has no dispersion term, so can put a state that dispersion binds, as it does a large adsorbed molecule, far too high. The methods' agreement is therefore also counted without it."}], "members": [{"member": "H", "r²SCAN+rVV10": 1.33, "HSE06-D3(BJ)": 1.47, "rev-vdW-DF2": 1.08, "RPBE": 1.15, "ωB97M-V on a cluster": 1.9}, {"member": "none", "r²SCAN+rVV10": 1.23, "HSE06-D3(BJ)": 1.33, "rev-vdW-DF2": 1.02, "RPBE": 1.06}], "agreement": {"margin": 0.03, "all methods but RPBE and ωB97M-V on a cluster": {"on_each_member's_sign": {"agree": 2, "disagree": 0}, "on_each_pair's_order": {"agree": 1, "disagree": 0}}, "all methods": {"on_each_member's_sign": {"agree": 2, "disagree": 0}, "on_each_pair's_order": {"agree": 1, "disagree": 0}}, "HSE06-D3(BJ) against r²SCAN+rVV10": {"on_each_member's_sign": {"agree": 2, "disagree": 0}, "on_each_pair's_order": {"agree": 1, "disagree": 0}, "mean_difference": 0.12, "mean_absolute_difference_as_percent_of_the_mean_size": 9.4, "mean_absolute_difference_in_changes_between_members_as_percent_of_their_mean_size": 40.0}, "rev-vdW-DF2 against r²SCAN+rVV10": {"on_each_member's_sign": {"agree": 2, "disagree": 0}, "on_each_pair's_order": {"agree": 1, "disagree": 0}, "mean_difference": -0.23, "mean_absolute_difference_as_percent_of_the_mean_size": 18.0, "mean_absolute_difference_in_changes_between_members_as_percent_of_their_mean_size": 40.0}, "RPBE against r²SCAN+rVV10": {"on_each_member's_sign": {"agree": 2, "disagree": 0}, "on_each_pair's_order": {"agree": 1, "disagree": 0}, "mean_difference": -0.175, "mean_absolute_difference_as_percent_of_the_mean_size": 13.7, "mean_absolute_difference_in_changes_between_members_as_percent_of_their_mean_size": 10.0}}}, {"quantity": "the largest rise on the whole way from the reactants to the products, any desorption included, in eV", "methods_and_checks": [{"for": ["H"], "about": "Plane-wave PAW DFT on slabs in the DFT code, with no zero-point terms. A learned potential proposed the structures, r²SCAN+rVV10 converged them, and any other method is a single point on those. This sort of step missed our check against measurements. Against 6 measured barriers to the desorption of H₂ from Si, Ge and diamond, and of HCl and HBr from Ge, with zero-point terms added and the lowest of our mechanisms for each, r²SCAN+rVV10 was off by 0.33 eV on average (15% of their mean size), and too high in 4. On the same structures the error was 0.34 eV (15%) in HSE06-D3(BJ), 0.43 eV (19%) in rev-vdW-DF2, 0.49 eV (21%) in RPBE. Of 8 differences over 0.3 eV between those cases, r²SCAN+rVV10 had the right sign in 8, and was off by 0.63 eV (39%) on average. Most of the references rest on desorption peaks with an assumed prefactor, and are uncertain by about 15%. The largest misses, on diamond, are each for one mechanism. RPBE has no dispersion term, so can put a state that dispersion binds, as it does a large adsorbed molecule, far too high. The methods' agreement is therefore also counted without it. A value “on a cluster” is a hybrid's on the slab, corrected to the named method on a cluster that is cut from it, and so isn't independent of that hybrid's."}, {"for": ["none"], "about": "Plane-wave PAW DFT on slabs in the DFT code, with no zero-point terms. A learned potential proposed the structures, r²SCAN+rVV10 converged them, and any other method is a single point on those. This sort of step missed our check against measurements. Against 6 measured barriers to the desorption of H₂ from Si, Ge and diamond, and of HCl and HBr from Ge, with zero-point terms added and the lowest of our mechanisms for each, r²SCAN+rVV10 was off by 0.33 eV on average (15% of their mean size), and too high in 4. On the same structures the error was 0.34 eV (15%) in HSE06-D3(BJ), 0.43 eV (19%) in rev-vdW-DF2, 0.49 eV (21%) in RPBE. Of 8 differences over 0.3 eV between those cases, r²SCAN+rVV10 had the right sign in 8, and was off by 0.63 eV (39%) on average. Most of the references rest on desorption peaks with an assumed prefactor, and are uncertain by about 15%. The largest misses, on diamond, are each for one mechanism. RPBE has no dispersion term, so can put a state that dispersion binds, as it does a large adsorbed molecule, far too high. The methods' agreement is therefore also counted without it."}], "members": [{"member": "H", "r²SCAN+rVV10": 1.33, "HSE06-D3(BJ)": 1.47, "rev-vdW-DF2": 1.08, "RPBE": 1.15, "ωB97M-V on a cluster": 1.9}, {"member": "none", "r²SCAN+rVV10": 1.23, "HSE06-D3(BJ)": 1.33, "rev-vdW-DF2": 1.02, "RPBE": 1.06}], "agreement": {"margin": 0.03, "all methods but RPBE and ωB97M-V on a cluster": {"on_each_member's_sign": {"agree": 2, "disagree": 0}, "on_each_pair's_order": {"agree": 1, "disagree": 0}}, "all methods": {"on_each_member's_sign": {"agree": 2, "disagree": 0}, "on_each_pair's_order": {"agree": 1, "disagree": 0}}, "HSE06-D3(BJ) against r²SCAN+rVV10": {"on_each_member's_sign": {"agree": 2, "disagree": 0}, "on_each_pair's_order": {"agree": 1, "disagree": 0}, "mean_difference": 0.12, "mean_absolute_difference_as_percent_of_the_mean_size": 9.4, "mean_absolute_difference_in_changes_between_members_as_percent_of_their_mean_size": 40.0}, "rev-vdW-DF2 against r²SCAN+rVV10": {"on_each_member's_sign": {"agree": 2, "disagree": 0}, "on_each_pair's_order": {"agree": 1, "disagree": 0}, "mean_difference": -0.23, "mean_absolute_difference_as_percent_of_the_mean_size": 18.0, "mean_absolute_difference_in_changes_between_members_as_percent_of_their_mean_size": 40.0}, "RPBE against r²SCAN+rVV10": {"on_each_member's_sign": {"agree": 2, "disagree": 0}, "on_each_pair's_order": {"agree": 1, "disagree": 0}, "mean_difference": -0.175, "mean_absolute_difference_as_percent_of_the_mean_size": 13.7, "mean_absolute_difference_in_changes_between_members_as_percent_of_their_mean_size": 10.0}}}, {"quantity": "the reaction energy, in eV", "methods_and_checks": [{"for": ["H"], "about": "Plane-wave PAW DFT on slabs in the DFT code, with no zero-point terms. A learned potential proposed the structures, r²SCAN+rVV10 converged them, and any other method is a single point on those. This sort of step missed our check against measurements. Against 6 measured barriers to the desorption of H₂ from Si, Ge and diamond, and of HCl and HBr from Ge, with zero-point terms added and the lowest of our mechanisms for each, r²SCAN+rVV10 was off by 0.33 eV on average (15% of their mean size), and too high in 4. On the same structures the error was 0.34 eV (15%) in HSE06-D3(BJ), 0.43 eV (19%) in rev-vdW-DF2, 0.49 eV (21%) in RPBE. Of 8 differences over 0.3 eV between those cases, r²SCAN+rVV10 had the right sign in 8, and was off by 0.63 eV (39%) on average. Most of the references rest on desorption peaks with an assumed prefactor, and are uncertain by about 15%. The largest misses, on diamond, are each for one mechanism. RPBE has no dispersion term, so can put a state that dispersion binds, as it does a large adsorbed molecule, far too high. The methods' agreement is therefore also counted without it. A value “on a cluster” is a hybrid's on the slab, corrected to the named method on a cluster that is cut from it, and so isn't independent of that hybrid's."}, {"for": ["none"], "about": "Plane-wave PAW DFT on slabs in the DFT code, with no zero-point terms. A learned potential proposed the structures, r²SCAN+rVV10 converged them, and any other method is a single point on those. This sort of step missed our check against measurements. Against 6 measured barriers to the desorption of H₂ from Si, Ge and diamond, and of HCl and HBr from Ge, with zero-point terms added and the lowest of our mechanisms for each, r²SCAN+rVV10 was off by 0.33 eV on average (15% of their mean size), and too high in 4. On the same structures the error was 0.34 eV (15%) in HSE06-D3(BJ), 0.43 eV (19%) in rev-vdW-DF2, 0.49 eV (21%) in RPBE. Of 8 differences over 0.3 eV between those cases, r²SCAN+rVV10 had the right sign in 8, and was off by 0.63 eV (39%) on average. Most of the references rest on desorption peaks with an assumed prefactor, and are uncertain by about 15%. The largest misses, on diamond, are each for one mechanism. RPBE has no dispersion term, so can put a state that dispersion binds, as it does a large adsorbed molecule, far too high. The methods' agreement is therefore also counted without it."}], "members": [{"member": "H", "r²SCAN+rVV10": 1.22, "HSE06-D3(BJ)": 1.25, "rev-vdW-DF2": 0.77, "RPBE": 0.66, "ωB97M-V on a cluster": 1.39}, {"member": "none", "r²SCAN+rVV10": 0.65, "HSE06-D3(BJ)": 0.61, "rev-vdW-DF2": 0.29, "RPBE": 0.14}], "agreement": {"margin": 0.03, "all methods but RPBE and ωB97M-V on a cluster": {"on_each_member's_sign": {"agree": 2, "disagree": 0}, "on_each_pair's_order": {"agree": 1, "disagree": 0}}, "all methods": {"on_each_member's_sign": {"agree": 2, "disagree": 0}, "on_each_pair's_order": {"agree": 1, "disagree": 0}}, "HSE06-D3(BJ) against r²SCAN+rVV10": {"on_each_member's_sign": {"agree": 2, "disagree": 0}, "on_each_pair's_order": {"agree": 1, "disagree": 0}, "mean_difference": -0.005, "mean_absolute_difference_as_percent_of_the_mean_size": 3.7, "mean_absolute_difference_in_changes_between_members_as_percent_of_their_mean_size": 12.3}, "rev-vdW-DF2 against r²SCAN+rVV10": {"on_each_member's_sign": {"agree": 2, "disagree": 0}, "on_each_pair's_order": {"agree": 1, "disagree": 0}, "mean_difference": -0.405, "mean_absolute_difference_as_percent_of_the_mean_size": 43.3, "mean_absolute_difference_in_changes_between_members_as_percent_of_their_mean_size": 15.8}, "RPBE against r²SCAN+rVV10": {"on_each_member's_sign": {"agree": 2, "disagree": 0}, "on_each_pair's_order": {"agree": 1, "disagree": 0}, "mean_difference": -0.535, "mean_absolute_difference_as_percent_of_the_mean_size": 57.2, "mean_absolute_difference_in_changes_between_members_as_percent_of_their_mean_size": 8.8}}}]}